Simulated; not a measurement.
{"material": "amorphous Hf₀.₆Al₀.₄O₁.₈ on monolayer MoTe₂", "family": "amorphous insulators on monolayer channels", "design": {"channel": "MoTe2", "host": "Hf", "guest": "Al", "share": 0.4, "nitrogen": 0}, "what": "one periodic stack of amorphous Hf₀.₆Al₀.₄O₁.₈ and monolayer MoTe₂, with two interfaces", "formula": "Al20Hf30Mo12H8O94Te24", "method": "A stack is periodic, with one perfect trigonal prismatic sheet of 12 formula units between the two faces of a film of the insulator. The film was melted and quenched alone by the learned potential PET-MAD, with every mass set to 25 u, and four hydrogens on each face, which extra anions balance (two H₂O in an oxide). Restraints kept it within 21 Å, the anions apart, and each hydrogen on an anion near its face. That potential, with D3's dispersion, laid the sheet on the film and set the stack's height. Then r²SCAN+rVV10 relaxed its atoms for up to about eight steps at Γ, and r²SCAN at one other k-point lined up the sheet and the film's middle by the potentials at their atoms. The insulator's edges are medians over 6 cells of the glass alone, which PET-MAD quenched and r²SCAN relaxed. They are from PBE0 with 1/ε∞ of exact exchange, in one snapshot of PET-MAD's zero-point and 300 K vibrations. The sheet is cut from the 2H crystal, as r²SCAN+rVV10 relaxes that. Its edges are the free sheet's in HSE06, each moved as spin–orbit coupling moves r²SCAN's. The code is our DFT code, but for the crystal, the spin–orbit shifts and the glass's ε∞, which are VASP's.", "check_against_measurements": {"summary": "This method failed its check, against 20 barriers for holes by photoemission on MoS₂ and WS₂ of one or more layers. A change of insulator was 1.31 eV off (root mean square), where 0.5 was allowed and predicting no change gives 1.28. The values were 1.0 eV off, and the worst, one each of TiO₂ and ZnO, 2.5 eV. Three changes of channel on silica were 0.95 eV off, against 0.57. Six conduction edges by internal photoemission were from 0.4 eV too low to 1.4 eV too high. These figures are from before hydrogen was tethered to the anions in the melt. The channel's gap, which the barrier for electrons subtracts, is unchecked, as are the density, the permittivity and the bonds.", "properties": {}}, "caveats": ["The barriers rest on the dipoles of the film's faces, which the potential and the assumed amount of hydrogen set, and the standard errors leave that out. The potential feels no long-range field, and nothing keeps a film unpolarised. So a stack's barriers are for the film's middle, between faces whose own can differ by 2 eV. An insulator that is grown on a sheet may meet it quite differently, and its screening of the sheet's gap isn't included.", "A stack has a gap if r²SCAN gives it over 0.3 eV at its one k-point. The others are averaged in, and the mean is unsound if they are the majority.", "By our own rule, a cell is partly crystallised if its cations' strongest Bragg peak is over half a perfect crystal's. Glassy ones have 0.15 to 0.4 of it, and some lie between.", "The hybrid's gaps of these glasses can miss those of real films by about 2 eV either way. Silica's is 9.9 eV against a measured 8.9 (Afanas'ev and Stesmans, 2000).", "The quick quench leaves defects in some films, such as molecules of water, or silicon with under four anions."], "this_stack": {"electron_barrier_ev": 1.842, "hole_barrier_ev": 3.371, "r2scan_gap_at_one_k_point_ev": 1.512}, "mean_of_all_stacks": {"electron_barrier_ev": 1.986, "hole_barrier_ev": 3.224, "percent_with_a_gap": 100.0}, "partly_crystallised": false, "strongest_bragg_peak_of_the_cations": 0.197, "closest_pair_across_without_hydrogen": {"atoms": "Te–O", "angstrom": 3.17}, "hydrogens_on_no_anion": 0, "oxygens_with_two_or_more_hydrogens": 1, "quench_ps": 14.1, "structure_from_learned_potential": {"lattice_angstrom": [[12.271, 0.0, 0.0], [-6.135, 10.627, 0.0], [0.0, 0.0, 24.045]], "sites_fractional": [["Mo", 0.1462, 0.6758, 0.0758], ["Te", 0.8125, 0.341, 0.9984], ["Te", 0.812, 0.3397, 0.1487], ["Mo", 0.3127, 0.0062, 0.075], ["Te", 0.98, 0.6735, 0.0001], ["Te", 0.9787, 0.6741, 0.1499], ["Mo", 0.1464, 0.1734, 0.0747], ["Te", 0.8131, 0.8379, 0.9985], ["Te", 0.812, 0.84, 0.1476], ["Mo", 0.3112, 0.506, 0.0745], ["Te", 0.9822, 0.1758, 0.9982], ["Te", 0.9763, 0.1729, 0.1468], ["Mo", 0.4782, 0.8383, 0.0738], ["Te", 0.145, 0.5105, 0.0013], ["Te", 0.1446, 0.5065, 0.1489], ["Mo", 0.4794, 0.3398, 0.0752], ["Te", 0.1472, 0.0071, 0.9999], ["Te", 0.1458, 0.0063, 0.1498], ["Mo", 0.6458, 0.6722, 0.0737], ["Te", 0.3131, 0.3405, 0.0011], ["Te", 0.312, 0.3401, 0.1497], ["Mo", 0.813, 0.0061, 0.0718], ["Te", 0.4785, 0.671, 0.9995], ["Te", 0.4784, 0.6712, 0.1479], ["Mo", 0.647, 0.1745, 0.0732], ["Te", 0.3113, 0.8395, 0.9995], ["Te", 0.3149, 0.8406, 0.15], ["Mo", 0.8128, 0.5066, 0.0747], ["Te", 0.4775, 0.1727, 0.9996], ["Te", 0.4807, 0.1731, 0.1489], ["Mo", 0.98, 0.8405, 0.0743], ["Te", 0.6456, 0.5047, 0.9997], ["Te", 0.6461, 0.5074, 0.1497], ["Mo", 0.9779, 0.3409, 0.0735], ["Te", 0.6446, 0.0058, 0.9982], ["Te", 0.6472, 0.006, 0.1463], ["O", 0.2987, 0.3634, 0.3927], ["O", 0.5429, 0.0773, 0.4941], ["O", 0.0942, 0.0837, 0.416], ["Al", 0.499, 0.0462, 0.4224], ["O", 0.3625, 0.2447, 0.4746], ["O", 0.9747, 0.3599, 0.2666], ["O", 0.5769, 0.4922, 0.603], ["O", 0.373, 0.7026, 0.3581], ["O", 0.7344, 0.3266, 0.4612], ["O", 0.0332, 0.1982, 0.8101], ["Al", 0.4475, 0.166, 0.7225], ["Al", 0.1091, 0.9739, 0.3746], ["O", 0.2086, 0.4165, 0.2784], ["O", 0.9666, 0.4415, 0.5155], ["Al", 0.9518, 0.365, 0.5831], ["O", 0.6754, 0.5073, 0.494], ["O", 0.7872, 0.6677, 0.746], ["O", 0.5578, 0.6183, 0.4023], ["Hf", 0.6379, 0.6449, 0.4745], ["O", 0.2828, 0.5471, 0.4361], ["O", 0.7636, 0.7096, 0.3194], ["Al", 0.9987, 0.1075, 0.5635], ["O", 0.7507, 0.1813, 0.852], ["O", 0.8283, 0.9762, 0.2725], ["O", 0.0939, 0.8453, 0.6543], ["O", 0.3654, 0.8943, 0.427], ["Hf", 0.9201, 0.6863, 0.3652], ["O", 0.9047, 0.3404, 0.77], ["Hf", 0.5089, 0.3689, 0.5282], ["O", 0.0816, 0.879, 0.7734], ["Al", 0.9758, 0.2438, 0.7553], ["O", 0.699, 0.8504, 0.7763], ["O", 0.5696, 0.494, 0.7715], ["Hf", 0.9129, 0.8266, 0.5371], ["O", 0.2039, 0.4867, 0.5302], ["O", 0.5101, 0.2779, 0.6701], ["Al", 0.3937, 0.1836, 0.8469], ["Hf", 0.3835, 0.7388, 0.4443], ["O", 0.1998, 0.7466, 0.8258], ["O", 0.8662, 0.1233, 0.7135], ["Hf", 0.0857, 0.5002, 0.4488], ["O", 0.627, 0.6993, 0.6683], ["O", 0.4073, 0.895, 0.6412], ["O", 0.4262, 0.6323, 0.7537], ["O", 0.0971, 0.8273, 0.3984], ["O", 0.327, 0.0239, 0.8473], ["Al", 0.2586, 0.9095, 0.642], ["Hf", 0.0038, 0.6644, 0.6134], ["Al", 0.4858, 0.7362, 0.3063], ["O", 0.093, 0.1855, 0.2704], ["O", 0.6632, 0.9541, 0.6845], ["O", 0.3017, 0.2366, 0.8774], ["Al", 0.449, 0.3641, 0.6391], ["Hf", 0.993, 0.4693, 0.7086], ["O", 0.0996, 0.4886, 0.3627], ["O", 0.9708, 0.6191, 0.696], ["O", 0.3698, 0.6685, 0.8735], ["O", 0.4053, 0.8661, 0.765], ["O", 0.7152, 0.1032, 0.2845], ["O", 0.1897, 0.428, 0.8943], ["Hf", 0.2799, 0.5, 0.3515], ["O", 0.7807, 0.2442, 0.5667], ["Hf", 0.24, 0.0987, 0.5376], ["O", 0.2526, 0.0864, 0.3441], ["Hf", 0.2731, 0.4884, 0.7094], ["Al", 0.8293, 0.8778, 0.3295], ["O", 0.0658, 0.5216, 0.6184], ["O", 0.2223, 0.9667, 0.4866], ["O", 0.6269, 0.9913, 0.5745], ["O", 0.3579, 0.2779, 0.5818], ["Al", 0.9623, 0.455, 0.3198], ["O", 0.0887, 0.3565, 0.708], ["O", 0.7386, 0.5317, 0.3816], ["O", 0.8721, 0.3279, 0.6543], ["O", 0.4522, 0.4991, 0.5015], ["O", 0.7359, 0.4029, 0.7144], ["Hf", 0.5251, 0.9817, 0.705], ["O", 0.5198, 0.3666, 0.3455], ["Hf", 0.6966, 0.326, 0.6326], ["O", 0.3915, 0.2278, 0.774], ["O", 0.9389, 0.1947, 0.3616], ["Hf", 0.2504, 0.6286, 0.5818], ["Hf", 0.7233, 0.939, 0.527], ["O", 0.9771, 0.704, 0.529], ["Hf", 0.2486, 0.9053, 0.7891], ["O", 0.6298, 0.1408, 0.6536], ["Hf", 0.5994, 0.5583, 0.3374], ["O", 0.8046, 0.3458, 0.3406], ["Al", 0.4144, 0.3781, 0.761], ["Al", 0.7243, 0.5082, 0.7621], ["Hf", 0.6147, 0.6818, 0.7469], ["O", 0.6106, 0.031, 0.385], ["O", 0.0746, 0.3221, 0.4504], ["O", 0.9079, 0.9952, 0.5026], ["O", 0.7762, 0.0953, 0.4761], ["O", 0.5625, 0.1396, 0.7556], ["Al", 0.7901, 0.957, 0.7247], ["O", 0.8381, 0.0028, 0.5959], ["Hf", 0.317, 0.6949, 0.7981], ["O", 0.0628, 0.9954, 0.57], ["O", 0.1809, 0.5785, 0.7425], ["Hf", 0.8504, 0.5147, 0.5005], ["O", 0.2925, 0.3973, 0.7881], ["O", 0.1978, 0.6921, 0.4655], ["Hf", 0.2539, 0.3782, 0.4836], ["O", 0.9791, 0.234, 0.5906], ["O", 0.3308, 0.0068, 0.7076], ["Hf", 0.6774, 0.3469, 0.3845], ["O", 0.9648, 0.6, 0.3122], ["O", 0.1957, 0.7592, 0.5958], ["O", 0.5011, 0.1818, 0.3985], ["Al", 0.6735, 0.9353, 0.3997], ["O", 0.8269, 0.9594, 0.3931], ["O", 0.8369, 0.4925, 0.5882], ["O", 0.9537, 0.5654, 0.4293], ["O", 0.5917, 0.2863, 0.5622], ["O", 0.6363, 0.8446, 0.3356], ["Hf", 0.3618, 0.2337, 0.3874], ["Hf", 0.789, 0.124, 0.6344], ["Al", 0.684, 0.6582, 0.6126], ["Hf", 0.1888, 0.295, 0.8505], ["O", 0.591, 0.8289, 0.4579], ["Hf", 0.9586, 0.8041, 0.7148], ["O", 0.9754, 0.8811, 0.3345], ["Hf", 0.4511, 0.956, 0.5607], ["Al", 0.7096, 0.1916, 0.5011], ["O", 0.3959, 0.7811, 0.5315], ["O", 0.3747, 0.3964, 0.6918], ["O", 0.3295, 0.0243, 0.5866], ["O", 0.1441, 0.2058, 0.5223], ["Hf", 0.721, 0.2821, 0.7978], ["O", 0.7588, 0.4499, 0.8211], ["Al", 0.2031, 0.8376, 0.4489], ["O", 0.5581, 0.2557, 0.8586], ["O", 0.4567, 0.579, 0.3022], ["O", 0.6965, 0.7534, 0.5488], ["O", 0.326, 0.5829, 0.6396], ["O", 0.9019, 0.9209, 0.7029], ["Hf", 0.9155, 0.1823, 0.2854], ["O", 0.5197, 0.8325, 0.2489], ["Hf", 0.9666, 0.1273, 0.4337], ["Al", 0.6687, 0.9425, 0.2713], ["O", 0.8528, 0.7245, 0.6119], ["O", 0.8263, 0.7485, 0.4625], ["H", 0.1243, 0.134, 0.2864], ["H", 0.16, 0.2807, 0.2737], ["H", 0.6786, 0.1086, 0.3204], ["H", 0.1269, 0.4092, 0.268], ["H", 0.6038, 0.3432, 0.8696], ["H", 0.2585, 0.5157, 0.8921], ["H", 0.3596, 0.7176, 0.9021], ["H", 0.6893, 0.1181, 0.8761]]}, "structure_after_r2scan": {"lattice_angstrom": [[12.271, 0.0, 0.0], [-6.135, 10.627, 0.0], [0.0, 0.0, 24.045]], "sites_fractional": [["Mo", 0.0877, 0.673, 0.0707], ["Te", 0.7542, 0.3394, 0.995], ["Te", 0.7524, 0.3392, 0.1466], ["Mo", 0.2506, 0.0029, 0.0703], ["Te", 0.9191, 0.6721, 0.9962], ["Te", 0.9186, 0.6722, 0.1448], ["Mo", 0.0875, 0.1698, 0.0705], ["Te", 0.7503, 0.8374, 0.9956], ["Te", 0.7513, 0.8362, 0.1463], ["Mo", 0.2467, 0.5025, 0.071], ["Te", 0.9178, 0.1715, 0.9976], ["Te", 0.9203, 0.1718, 0.1441], ["Mo", 0.4183, 0.8406, 0.0719], ["Te", 0.0834, 0.5059, 0.9952], ["Te", 0.0857, 0.508, 0.1467], ["Mo", 0.4196, 0.3402, 0.0692], ["Te", 0.0853, 0.0038, 0.9948], ["Te", 0.0856, 0.0036, 0.1457], ["Mo", 0.587, 0.6701, 0.0716], ["Te", 0.249, 0.3386, 0.9957], ["Te", 0.2537, 0.3387, 0.1444], ["Mo", 0.749, 0.0016, 0.0714], ["Te", 0.4179, 0.6705, 0.9997], ["Te", 0.4162, 0.6695, 0.1457], ["Mo", 0.589, 0.1735, 0.0701], ["Te", 0.2531, 0.8383, 0.9951], ["Te", 0.2519, 0.8391, 0.1466], ["Mo", 0.7508, 0.503, 0.0706], ["Te", 0.4194, 0.171, 0.996], ["Te", 0.4195, 0.1726, 0.1439], ["Mo", 0.9182, 0.8401, 0.0704], ["Te", 0.5869, 0.506, 0.9949], ["Te", 0.5851, 0.5029, 0.146], ["Mo", 0.9194, 0.3423, 0.0716], ["Te", 0.5851, 0.0042, 0.9958], ["Te", 0.5848, 0.0071, 0.1458], ["O", 0.311, 0.362, 0.3937], ["O", 0.5527, 0.0722, 0.495], ["O", 0.1164, 0.0829, 0.4184], ["Al", 0.5079, 0.0402, 0.4229], ["O", 0.376, 0.2419, 0.475], ["O", 0.9863, 0.3569, 0.2683], ["O", 0.5913, 0.4902, 0.6039], ["O", 0.3882, 0.7025, 0.36], ["O", 0.7453, 0.3208, 0.4618], ["O", 0.0554, 0.2253, 0.8187], ["Al", 0.4559, 0.1617, 0.7224], ["Al", 0.1233, 0.97, 0.3751], ["O", 0.2221, 0.4176, 0.2799], ["O", 0.9777, 0.4374, 0.5165], ["Al", 0.9614, 0.3617, 0.5841], ["O", 0.687, 0.5048, 0.494], ["O", 0.7982, 0.6646, 0.7474], ["O", 0.5677, 0.6102, 0.4039], ["Hf", 0.6484, 0.6447, 0.4761], ["O", 0.2946, 0.5459, 0.4373], ["O", 0.7754, 0.7074, 0.3229], ["Al", 0.0115, 0.1065, 0.5654], ["O", 0.7555, 0.1669, 0.8461], ["O", 0.8405, 0.9779, 0.2776], ["O", 0.1053, 0.8409, 0.6544], ["O", 0.3727, 0.8899, 0.4288], ["Hf", 0.9292, 0.6838, 0.3668], ["O", 0.9165, 0.3425, 0.7694], ["Hf", 0.5222, 0.366, 0.528], ["O", 0.0936, 0.8638, 0.7735], ["Al", 0.9917, 0.2485, 0.7588], ["O", 0.7155, 0.8501, 0.7786], ["O", 0.5795, 0.4929, 0.7738], ["Hf", 0.9263, 0.8244, 0.5388], ["O", 0.217, 0.4843, 0.5312], ["O", 0.5166, 0.2702, 0.6685], ["Al", 0.4013, 0.1892, 0.8458], ["Hf", 0.3962, 0.7376, 0.4453], ["O", 0.2185, 0.748, 0.8346], ["O", 0.884, 0.1238, 0.7175], ["Hf", 0.0965, 0.4976, 0.4497], ["O", 0.6402, 0.6976, 0.6709], ["O", 0.4208, 0.8938, 0.6424], ["O", 0.4384, 0.6318, 0.7569], ["O", 0.1084, 0.8226, 0.3992], ["O", 0.3324, 0.0289, 0.8469], ["Al", 0.2706, 0.9072, 0.643], ["Hf", 0.0175, 0.6614, 0.6141], ["Al", 0.5053, 0.7394, 0.3096], ["O", 0.1189, 0.1847, 0.2638], ["O", 0.678, 0.9559, 0.688], ["O", 0.3238, 0.2618, 0.874], ["Al", 0.4607, 0.3626, 0.639], ["Hf", 0.0124, 0.4708, 0.7095], ["O", 0.1088, 0.4856, 0.3641], ["O", 0.9783, 0.6131, 0.6958], ["O", 0.4465, 0.7347, 0.871], ["O", 0.4083, 0.8549, 0.765], ["O", 0.7468, 0.1187, 0.279], ["O", 0.2362, 0.5036, 0.8691], ["Hf", 0.2941, 0.5001, 0.3527], ["O", 0.7923, 0.2378, 0.5667], ["Hf", 0.2516, 0.0962, 0.5383], ["O", 0.2652, 0.0823, 0.3434], ["Hf", 0.2886, 0.4931, 0.7111], ["Al", 0.8384, 0.8757, 0.3333], ["O", 0.0785, 0.519, 0.6187], ["O", 0.2286, 0.9609, 0.488], ["O", 0.6383, 0.9879, 0.5762], ["O", 0.3699, 0.2773, 0.5815], ["Al", 0.9706, 0.4498, 0.3207], ["O", 0.1036, 0.3569, 0.7094], ["O", 0.7486, 0.5268, 0.3829], ["O", 0.883, 0.3263, 0.6553], ["O", 0.4652, 0.4979, 0.5031], ["O", 0.735, 0.3943, 0.7165], ["Hf", 0.5337, 0.9755, 0.7081], ["O", 0.5294, 0.3625, 0.3476], ["Hf", 0.7058, 0.3214, 0.6342], ["O", 0.4005, 0.2264, 0.772], ["O", 0.9692, 0.1902, 0.3596], ["Hf", 0.2631, 0.626, 0.5825], ["Hf", 0.7354, 0.9345, 0.5307], ["O", 0.9899, 0.7013, 0.5304], ["Hf", 0.2632, 0.8998, 0.7922], ["O", 0.642, 0.138, 0.6549], ["Hf", 0.6107, 0.5542, 0.3384], ["O", 0.8094, 0.338, 0.3404], ["Al", 0.4252, 0.3768, 0.7603], ["Al", 0.7331, 0.5057, 0.7643], ["Hf", 0.6263, 0.6812, 0.7497], ["O", 0.6144, 0.0172, 0.3863], ["O", 0.0872, 0.3202, 0.4514], ["O", 0.9213, 0.9952, 0.5049], ["O", 0.7776, 0.0813, 0.4737], ["O", 0.5699, 0.1341, 0.7559], ["Al", 0.8058, 0.9565, 0.727], ["O", 0.852, 0.0029, 0.5985], ["Hf", 0.3263, 0.686, 0.8076], ["O", 0.0762, 0.9947, 0.5722], ["O", 0.1933, 0.5802, 0.7431], ["Hf", 0.8603, 0.5102, 0.5024], ["O", 0.3023, 0.395, 0.785], ["O", 0.209, 0.688, 0.4673], ["Hf", 0.2674, 0.3779, 0.4848], ["O", 0.9925, 0.2333, 0.5919], ["O", 0.3411, 0.002, 0.7083], ["Hf", 0.6854, 0.3422, 0.3862], ["O", 0.9714, 0.5946, 0.3145], ["O", 0.2099, 0.7576, 0.5966], ["O", 0.51, 0.1764, 0.3998], ["Al", 0.6939, 0.942, 0.4076], ["O", 0.8447, 0.9598, 0.3972], ["O", 0.8491, 0.4886, 0.5891], ["O", 0.9635, 0.5622, 0.4314], ["O", 0.6055, 0.2849, 0.5623], ["O", 0.6548, 0.8456, 0.3424], ["Hf", 0.3707, 0.2288, 0.3881], ["Hf", 0.8025, 0.1235, 0.6377], ["Al", 0.697, 0.656, 0.6152], ["Hf", 0.2134, 0.3283, 0.8551], ["O", 0.606, 0.8202, 0.4618], ["Hf", 0.9697, 0.7987, 0.7154], ["O", 0.9855, 0.8799, 0.3375], ["Hf", 0.4626, 0.9523, 0.5622], ["Al", 0.7193, 0.185, 0.5016], ["O", 0.409, 0.7781, 0.5325], ["O", 0.3904, 0.4007, 0.691], ["O", 0.3407, 0.0219, 0.5873], ["O", 0.155, 0.2031, 0.5222], ["Hf", 0.7296, 0.2799, 0.7972], ["O", 0.7735, 0.4488, 0.822], ["Al", 0.2112, 0.8317, 0.451], ["O", 0.5673, 0.259, 0.8548], ["O", 0.4718, 0.5805, 0.304], ["O", 0.7123, 0.7517, 0.5517], ["O", 0.3419, 0.587, 0.6404], ["O", 0.9179, 0.9202, 0.7054], ["Hf", 0.9434, 0.1818, 0.2826], ["O", 0.5438, 0.8416, 0.2541], ["Hf", 0.9877, 0.1262, 0.4344], ["Al", 0.6842, 0.9536, 0.2824], ["O", 0.8658, 0.7216, 0.6138], ["O", 0.8385, 0.7455, 0.4642], ["H", 0.15, 0.1326, 0.2798], ["H", 0.1832, 0.2785, 0.2694], ["H", 0.7273, 0.175, 0.2995], ["H", 0.1403, 0.4096, 0.2693], ["H", 0.6138, 0.344, 0.869], ["H", 0.3033, 0.564, 0.8934], ["H", 0.4422, 0.7887, 0.899], ["H", 0.7111, 0.0843, 0.8627]]}, "definitions": "The barrier for holes is the channel's valence edge less the insulator's, and that for electrons is the insulator's conduction edge less the channel's. By our own rule, the glass's valence edge passes over one filled level for every 20 anions, which in oxides usually puts it 0.2 to 0.7 eV under the highest, and with nitrogen can put it further. Its conduction edge passes over up to as many empty levels that are spread over fewer than ten atoms.", "run_times": ["r²SCAN and HSE06 on the channel in our DFT code, 2 runs (3 to 12 atoms): 17 to 235 s each on 16 vCPUs (AMD EPYC, Intel Xeon).", "melt, quench and vibrations of the glass with PET-MAD, 6 runs (112 atoms): 1,629 to 2,533 s each on 4 vCPUs (AMD EPYC).", "r²SCAN relaxation of the glass in our DFT code, 6 runs (112 atoms): 223 to 724 s each on 16 vCPUs (AMD EPYC, Intel Xeon).", "levels of the glass in our DFT code, once with HSE06 and twice with dielectric-dependent PBE0, 6 runs (112 atoms): 414 to 774 s each on 16 vCPUs (AMD EPYC, Intel Xeon).", "melt and quench of the film with PET-MAD, 16 runs (152 atoms): 2,379 to 5,106 s each on 4 vCPUs (AMD EPYC).", "relaxation of the sheet on the film with PET-MAD and D3, 16 runs (188 atoms): 574 to 881 s each on 4 vCPUs (AMD EPYC).", "r²SCAN+rVV10 relaxation of the stack in our DFT code, 16 runs (188 atoms): 121 to 443 s each on 16 vCPUs (AMD EPYC, Intel Xeon)."]}